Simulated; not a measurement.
{"formula": "CoRh2Te6", "space_group": "C2/m", "property": "magnetic ground state among collinear orders", "method": {"name": "r²SCAN+rVV10", "program": "dft", "known_error": "On metals of V to Ni other than oxides and halides in our tests, it told rightly whether a magnet has a net moment or is an antiferromagnet in 82 of 96, made strong magnets' net moments 14% too large on average, and gave moments to 13 of 22 that have no magnetic order. Its competing phases and elements may have used any of our builds. Put on one zero, their energies agreed within 0.13 meV per atom in nine of ten, but about one magnetic run in fifty ended in another state."}, "notes": ["The values leave out spin–orbit coupling."], "caution": "Some of these results are doubtful; see the notes after them.", "values": {"magnetic_order": "none", "kind_of_order_is_decided_in_this_method": true, "net_moment_μB_per_formula_unit": 0.0}, "structure": {"cell": {"a": 12.842, "b": 3.852, "c": 8.637, "beta": 97.1}, "sites": [["Co", "2a", 0, 0, 0], ["Rh", "4i", 0.3362, 0, 0.6693], ["Te", "4i", 0.0227, 0, 0.2965], ["Te", "4i", 0.3058, 0, 0.3601], ["Te", "4i", 0.368, 0, -0.0232]], "relaxed_in": "r²SCAN+rVV10", "starting_structure": "a calculated one from the Alexandria database"}, "ground_state": {"method": "r²SCAN+rVV10", "program": "dft", "energy_above_hull_meV_per_atom": 36}, "notes_on_the_results": {"notes": ["The crystal's relaxation moved far from the starting structure.", "No lower state came from starting with parallel or opposed spins."]}}